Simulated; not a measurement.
{"step": "Ge–H → bare Ge + H in a nearby bond", "site": "a dangling bond on Ge, backed by two Ge and one Si", "place": "0.5 Å into the Si₀.₂₅Ge₀.₇₅ from interface 2, relaxed Si₀.₂₅Ge₀.₇₅(001) under SiO₂", "stack": "SiO₂ on relaxed Si₀.₂₅Ge₀.₇₅(001)", "series": ["H that leaves one passivated site, to end in a nearby bond (at H112, a dangling bond on Ge, backed by two Ge and one Si) in a stack of SiO₂ on relaxed Si₀.₂₅Ge₀.₇₅(001), by the charge", "the step X–H → bare X + H in a nearby bond (X is the site's own atom), at the dangling bonds in a stack of SiO₂ on relaxed Si₀.₂₅Ge₀.₇₅(001)", "X–H → bare X + H in a nearby bond (X is the site's own atom), at the dangling bond that H112 leaves in a stack of SiO₂ on relaxed Si₀.₇₅Ge₀.₂₅(001), and in stacks of the same bonding, by the channel's share of Ge"], "model": "The clean cell has 212 atoms and is 11.2 × 11.2 Å in the plane. It repeats 18 Å of Si₀.₂₅Ge₀.₇₅ and 12 Å of amorphous SiO₂, with no vacuum. In the plane the Si₀.₂₅Ge₀.₇₅ has r²SCAN's lattice constant (a = 5.611 Å). The alloy is ordered, but its atoms that bond to the film's anions are all Si, and those that bear H are Ge. Its band edges are those of a 16-atom cell of another order, which in r²SCAN lay within 0.06 eV (about 10% of the gap) of the mean of six random 64-atom ones. The film is one small, fully bonded network of about 2.2 g/cm³, which stands in for the glass. The channel's atoms with one, two and three bonds to O number 5, 2 and 1 at interface 1, and 4, 3 and 2 at interface 2. The cell has the bonds of a model of SiO₂ on relaxed Si₀.₅Ge₀.₅(001). That is one of 48 networks that were annealed by switching bonds under a model of springs, with four H atoms on chosen sorts of site. The learned potential PET-MAD relaxed the lowest, and r²SCAN chose among eight for a low energy, a clean gap, a small field in the channel and a usual density. The cell was aged until 47 anneals and pushes with PET-MAD proposed nothing that r²SCAN put 0.01 eV lower. r²SCAN then relaxed its atoms and its period. A real interface has many local structures, and this is only one. The alloy's order has two planes of pure Ge and two of half Ge in turn, which a trend with depth will follow.", "method": "Plane-wave PAW DFT in our DFT code, with waves that fade out about a cutoff of 510 eV and end at 561, the one k-point (¼, ¼, ¼) and 0.01 eV of Gaussian smearing. A model of springs sketched routes for this step, with its possible partners and the sides from which they meet. A learned potential followed those, and proposed 2 routes. The meta-GGA r²SCAN took a single point at each one's top, and relaxed the ends of each, with all atoms free in a fixed lattice. It ran a climbing-image nudged elastic band of five inner images on 2 of them, and the one with about the lowest top is given, with a preference for the named bonds and for low ends. The screened hybrid HSE06 then relaxed that route's ends and band again. The values in the double range-separated hybrid HISS are single points on HSE06's structures. The values in the GGA RPBE are single points on r²SCAN's structures. The periodic images of each stage's fitted dipole are removed by this study's own model of layered dielectrics. Every functional's start, top and end were solved with a search for lower electronic states. This is one step at one site of one model, and another mechanism can be lower. The energies have no vibrations, tunnelling or temperature.", "known_errors": "Against 10 measured activation energies of H₂'s reaction with dangling bonds and of the H's loss, with zero-point terms, HSE06 was 0.35 eV off on average (16% of their size). That missed our marks, but beat predicting no change between like cases. The others' mean misses were: HISS 0.36 eV (17%), r²SCAN 0.39 eV (18%). At the Si and Ge of a channel, its barriers counted from H₂ in the gas were on average 0.33 eV too low (21%), and its energies to free an H atom 0.48 eV too high (18%). Some of the measured barriers count from H₂ dissolved in the oxide, which could move that first error by 0.1 eV (6%) either way. Those are all in Si, SiGe, SiC or SiO₂, and no other material's, passivant's or step's energy was checked. In 162 cases drawn at random, a wider search from another seed found a top over 0.1 eV lower in r²SCAN for 11, by up to 1.05 eV (65% of its barrier). In 124 cases, VASP's r²SCAN barrier on the same structures differed by 0.01 eV on average (0.9%).", "notes": ["In r²SCAN another route's end, with the products placed otherwise, lies 0.09 eV under this one's, so the barrier from there is that much higher."], "conventions": "The reaction energy is the end's less the start's. Each is this route's own local minimum, with the reactants or the products side by side, and their lowest form can lie well under it. Atoms keep their numbers in the clean stack, but for added ones and the site's own H, which follow those, and z runs across the layers. Each near atom is given in one periodic image, so a bond may cross the cell's edge. An IAO charge is an atom's charge in our DFT code's intrinsic atomic orbitals.", "bonds_in_HSE06": {"broken": ["Ge5–H213", "Si8–Ge14"], "formed": ["Si8–H213", "Ge14–H213"]}, "barrier_eV": {"HSE06": 2.38, "HISS": 2.68, "r²SCAN": 2.34, "RPBE": 2.05}, "reverse_barrier_eV": {"HSE06": 0.76, "HISS": 0.84, "r²SCAN": 0.75, "RPBE": 0.68}, "reaction_energy_eV": {"HSE06": 1.62, "HISS": 1.83, "r²SCAN": 1.58, "RPBE": 1.37}, "agreement_of_the_functionals": {"spread_of_the_barrier": "0.63 eV, or 26% of HSE06's barrier", "all_give_the_reaction_energy_one_sign": true}, "paths": {"HSE06": {"distance_along_it_angstrom": [0.0, 0.85, 1.73, 2.3, 3.2, 4.28, 5.14], "uncorrected_energy_eV": [0.0, 0.37, 1.43, 1.47, 2.38, 1.82, 1.62], "lengths_angstrom": {"Ge5–H213": [1.53, 1.52, 1.58, 1.68, 2.27, 3.1, 3.59], "Si8–Ge14": [2.36, 2.38, 2.38, 2.36, 2.62, 3.17, 3.11], "Si8–H213": [4.07, 3.26, 2.82, 2.66, 1.82, 1.5, 1.52], "Ge14–H213": [3.32, 2.71, 1.98, 1.76, 1.6, 1.69, 1.8]}}, "r²SCAN": {"distance_along_it_angstrom": [0.0, 0.75, 1.71, 2.29, 3.17, 4.22, 5.09], "uncorrected_energy_eV": [0.0, 0.24, 1.35, 1.43, 2.34, 1.78, 1.58], "lengths_angstrom": {"Ge5–H213": [1.52, 1.52, 1.57, 1.67, 2.28, 3.08, 3.57], "Si8–Ge14": [2.36, 2.37, 2.37, 2.36, 2.62, 3.16, 3.12], "Si8–H213": [4.06, 3.37, 2.84, 2.63, 1.81, 1.51, 1.52], "Ge14–H213": [3.32, 2.84, 2.02, 1.77, 1.6, 1.68, 1.78]}}}, "hydrogen's_vibrations_in_r²SCAN": {"moving_atoms_with_all_others_held": ["H213"], "harmonic_modes_per_cm": {"start": [539, 632, 2127], "top": ["463i", 590, 1803], "end": [673, 866, 2010]}, "zero_point_energy_to_add_eV": {"barrier": {"H": -0.056, "D": -0.04}, "reverse_barrier": {"H": -0.072, "D": -0.051}, "reaction_energy": {"H": 0.016, "D": 0.011}}}, "rates": {"about": "Estimates as (kT/h) exp(−barrier/kT), with any zero-point term above, and with no entropy or tunnelling. They are for atoms that already lie as at that end, so the supply of a reactant isn't in them. A barrier under 0.15 eV has none, nor has a path with no top between its ends, or an end that is held or that lies over a dip. The isotope ratio is from the harmonic partition functions of the modes above. An error of 0.1 eV is a factor of 18 at 125 °C, and of 6 at 400 °C.", "forward at 125 °C": {"log10_per_second": {"HSE06": -16.5, "HISS": -20.3, "r²SCAN": -16.0, "RPBE": -12.3}, "spread_in_decades": 8.0, "rate_over_that_with_D_for_every_moving_H": 1.8}, "forward at 400 °C": {"log10_per_second": {"HSE06": -4.3, "HISS": -6.5, "r²SCAN": -4.0, "RPBE": -1.8}, "spread_in_decades": 4.7, "rate_over_that_with_D_for_every_moving_H": 1.6}, "reverse at 125 °C": {"log10_per_second": {"HSE06": 4.2, "HISS": 3.2, "r²SCAN": 4.3, "RPBE": 5.2}, "spread_in_decades": 2.0, "rate_over_that_with_D_for_every_moving_H": 1.9}, "reverse at 400 °C": {"log10_per_second": {"HSE06": 8.0, "HISS": 7.4, "r²SCAN": 8.1, "RPBE": 8.6}, "spread_in_decades": 1.2, "rate_over_that_with_D_for_every_moving_H": 1.6}}, "electrons_in_HSE06": {"gap of Si₀.₂₅Ge₀.₇₅, eV": 0.83, "start": {"iao_charges": {"H213": -0.02, "Ge5": -0.03, "Si8": 1.08, "Ge14": -0.1}}, "top": {"iao_charges": {"H213": 0.04, "Ge5": -0.18, "Si8": 1.12, "Ge14": -0.01}, "localised orbitals over the valence edge of Si₀.₂₅Ge₀.₇₅": [{"eV": -0.62, "spin": "both", "filling": 1.0, "largest_shares": {"Ge5": 0.19, "Si4": 0.05, "Ge13": 0.04, "Ge18": 0.04}}, {"eV": 1.16, "spin": "both", "filling": 0.0, "largest_shares": {"Si8": 0.09, "Ge11": 0.06, "H213": 0.05, "Si2": 0.05}}]}, "end": {"iao_charges": {"H213": -0.15, "Ge5": -0.19, "Si8": 1.23, "Ge14": 0.17}}}, "ends_in_HSE06": {"start": [{"atom": "H213", "bonds_angstrom": {"Ge5": 1.525}}, {"atom": "Ge5", "bonds_angstrom": {"H213": 1.525, "Si4": 2.437, "Ge14": 2.468, "Ge13": 2.481}, "bond_angles_degrees": [101.5, 108.4, 110.3, 111.3, 112.0, 113.3]}, {"atom": "Si8", "bonds_angstrom": {"O207": 1.634, "O144": 1.637, "Ge14": 2.358, "Ge11": 2.408}, "bond_angles_degrees": [105.7, 106.8, 107.7, 108.2, 110.6, 117.2]}, {"atom": "Ge14", "bonds_angstrom": {"Si8": 2.358, "Ge23": 2.423, "Ge22": 2.463, "Ge5": 2.468}, "bond_angles_degrees": [98.6, 103.5, 110.5, 111.0, 112.1, 121.3]}], "end": [{"atom": "H213", "bonds_angstrom": {"Si8": 1.517, "Ge14": 1.798}, "bond_angles_degrees": [139.2]}, {"atom": "Ge5", "bonds_angstrom": {"Ge14": 2.476, "Si4": 2.508, "Ge13": 2.599}, "bond_angles_degrees": [78.0, 99.2, 101.2]}, {"atom": "Si8", "bonds_angstrom": {"H213": 1.517, "O144": 1.608, "O207": 1.62, "Ge11": 2.358}, "bond_angles_degrees": [100.2, 102.2, 108.1, 109.6, 117.4, 117.7]}, {"atom": "Ge14", "bonds_angstrom": {"H213": 1.798, "Ge23": 2.442, "Ge5": 2.476, "Ge22": 2.5}, "bond_angles_degrees": [80.2, 86.0, 109.5, 113.3, 120.4, 128.5]}]}, "near_atoms_in_HSE06_angstrom": {"start": {"H213": [-1.23, 1.56, -1.38], "Ge14": [-0.25, 0.02, 1.4], "Si8": [1.49, -1.02, 0.2], "O207": [0.84, -1.6, -1.18], "Ge5": [-1.92, 1.0, -0.13], "O144": [2.54, 0.14, -0.26], "Ge22": [1.12, 1.43, 2.88], "Ge23": [-1.55, -1.57, 2.69], "Si136": [1.64, -2.23, -2.42], "Si4": [-3.56, -0.65, -0.83], "O111": [-3.22, -2.09, -0.17], "O157": [0.0, 3.72, -0.86], "Si1": [3.6, 1.32, 0.17], "Ge11": [2.73, -2.75, 1.34], "Ge13": [-2.92, 2.77, 1.3], "O200": [3.2, -1.75, -2.45], "O191": [-3.63, -0.82, -2.47], "O172": [1.68, -3.83, -2.25], "Ge29": [-3.01, -0.08, 4.05], "O110": [-5.01, -0.27, -0.18], "Si32": [-0.12, -2.77, 4.2], "Si126": [-0.6, 4.67, -2.05], "Ge19": [4.21, -1.36, 2.69], "O161": [-1.87, 4.0, -2.77], "Ge18": [-4.42, 1.44, 2.7]}, "top, those over 0.1 Å from the start": {"H213": [0.0, 0.0, 0.0], "Ge14": [-0.44, 0.2, 1.53], "O207": [0.87, -1.68, -1.11], "Ge5": [-1.83, 1.22, -0.56]}, "end, those over 0.1 Å from the start": {"H213": [0.59, -0.92, 1.16], "Ge14": [-0.65, 0.33, 1.48], "Si8": [1.71, -1.2, 0.17], "Ge5": [-1.75, 1.17, -0.58], "O144": [2.49, 0.16, -0.17], "Ge11": [2.9, -2.87, 1.35], "Ge13": [-2.81, 2.68, 1.25]}}, "other_routes_in_r²SCAN": ["Its top lies 0.06 eV over the given one's."], "run_times": ["r²SCAN relaxation in our DFT code (212 atoms): 55 s on 16 vCPUs (AMD EPYC).", "r²SCAN single point with a search for lower states in our DFT code, 4 runs (212 atoms): 140 to 222 s each on 16 vCPUs (AMD EPYC, Intel Xeon).", "sketches of the reaction's routes from a model of springs: 4 s on 2 vCPUs (AMD EPYC).", "searches for saddles and their ends with a learned potential, and not DFT (212 atoms): 21 s on one shared H100.", "r²SCAN single point in our DFT code, 2 runs (212 atoms): 35 to 83 s each on 16 vCPUs (AMD EPYC 9R45, Intel Xeon 6975P-C).", "r²SCAN relaxation of a reaction's end in our DFT code, 4 runs (212 atoms): 124 to 200 s each on 16 vCPUs (AMD EPYC, Intel Xeon).", "r²SCAN elastic band in our DFT code, 2 runs (212 atoms): 537 to 785 s each on 16 vCPUs (AMD EPYC).", "HSE06 relaxation in our DFT code (212 atoms): 328 s on 16 vCPUs (AMD EPYC).", "HSE06 single point with a search for lower states in our DFT code (212 atoms): 38 s on one H200.", "HSE06 relaxation of a reaction's end in our DFT code, 2 runs (212 atoms): 375 to 419 s each on 16 vCPUs (AMD EPYC 9755, Intel Xeon).", "HSE06 elastic band in our DFT code (212 atoms): 2,258 s on 32 vCPUs (AMD EPYC).", "HSE06 single point with a search for lower states in our DFT code, 3 runs (212 atoms): 38 s each on one H100.", "HISS single point with a search for lower states in our DFT code, 3 runs (212 atoms): 53 to 64 s each on one H100.", "HISS single point with a search for lower states in our DFT code (212 atoms): 1,168 s on 32 vCPUs (Intel Xeon).", "RPBE single point with a search for lower states in our DFT code, 4 runs (212 atoms): 89 to 105 s each on 16 vCPUs (AMD EPYC, AMD EPYC 9R45).", "r²SCAN displacements of hydrogen in our DFT code, 3 runs (212 atoms): 173 to 659 s each on 16 vCPUs (AMD EPYC, AMD EPYC 9R45, Intel Xeon)."]}